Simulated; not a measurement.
{"formula": "Sc4SbTe3", "space_group": "I4/mmm", "property": "phonon-limited electrical resistivity", "method": {"name": "Harmonic phonons and their coupling to the electrons by linear response in r²SCAN, without spin–orbit coupling, and then the Boltzmann equation, whose result our own script scales to the converged plasma energy", "program": "dft", "known_error": "In our tests it gave 0.35 to 1.6 times the measured resistivities of 37 compounds, and typically 0.85 times."}, "notes": ["The mesh of phonons stands for a supercell 12 Å wide. The electrons' smearing of 0.4 eV, with which the phonons were calculated, can hide a weak charge-density wave. For the sums over the Fermi surface, the phonons and their coupling were interpolated onto a much denser mesh.", "The resistivity that is given without an axis is the inverse of the conductivity's mean over directions, the mean free path is a mean too, and the plasma energy a root mean square.", "Spin fluctuations are left out, and if they are strong here they would add to the resistivity.", "In our tests on 20 superconductors, λ in r²SCAN was typically 1.5 times the value inferred from experiment."], "caution": "Some of these results are doubtful; see the notes after them.", "structure": {"cell": {"a": 5.857, "c": 11.736}, "sites": [["Sc", "4c", 0, 0.5, 0], ["Sc", "4e", 0, 0, 0.2422], ["Sb", "2a", 0, 0, 0], ["Te", "2b", 0, 0, 0.5], ["Te", "4d", 0, 0.5, 0.25]], "relaxed_in": "r²SCAN+rVV10", "starting_structure": "a calculated one from the Alexandria database"}, "values": {"resistivity_300K_microohm_cm": 40, "resistivity_by_axis_300K_microohm_cm": {"a": 32, "c": 70}, "resistivity_rise_300K_percent_per_K": 0.35, "resistivity_77K_microohm_cm": 7.0, "resistivity_of_8nm_wire_along_best_of_three_axes_300K_microohm_cm": 42, "current_weighted_mean_free_path_300K_nm": 4.4, "drude_lifetime_300K_fs": 7.6, "electronic_thermal_conductivity_by_wiedemann_franz_300K_W_per_m_K": 19, "plasma_energy_eV": 4.0, "plasma_energy_by_axis_eV": {"a": 4.6, "c": 2.6}, "root_mean_square_fermi_speed_1e6_m_per_s": 0.53, "states_of_both_spins_at_fermi_level_per_eV_per_atom": 0.56, "electron_phonon_coupling_lambda": 0.4, "transport_electron_phonon_coupling": 0.57, "phonon_energy_below_which_half_of_the_transport_coupling_lies_meV": 14, "phonon_energy_below_which_half_of_the_resistivity_at_77K_lies_meV": 13}, "ground_state": {"method": "r²SCAN+rVV10", "program": "dft", "energy_above_hull_meV_per_atom": 50, "magnetic_order": "none"}, "notes_on_the_results": {"notes": ["The values aren't for the structure given, but for the one to which it relaxes again in r²SCAN without dispersion forces, where its volume is 1.3% larger.", "In μΩ cm, the resistivity is 1207 times the transport coupling, λ_tr, over the square of the plasma energy in eV, times 0.97 for how fully 300 K excites the phonons, and times 0.97 for the rest: the current favours the states that scatter least, and the bands change within kT of the Fermi level. The rise with temperature and the value at 77 K are by Ziman's formula, which at 77 K lay 10 to 80% above the full Boltzmann equation in our tests.", "The wire is a square one along a, the best of three directions at right angles, whose walls scatter every electron diffusely. Wires in other directions may differ: in our two tests on cubic metals, they gave up to 7% more in NiAl, and about twice as much in ReO₃.", "The mean free path isn't scaled to the converged plasma energy, and its convergence with the mesh for the Fermi surface wasn't checked. With an eighth of the points on the mesh for the Fermi surface, the resistivity comes out 1% lower, and changes by up to 3% along single directions, and the wire's differs by 1%. The full mesh's density of states is within 3% of the converged one. The phonons' own mesh wasn't refined. The phonons were calculated directly at none of the wavevectors that would double the primitive cell, so an instability there could be missed."]}, "run_times": {"this_property": ["r²SCAN single point, 2 runs (8 atoms): 3 s (75 k-points) and 14 s (432 k-points) on 4 vCPUs.", "r²SCAN relaxation (8 atoms, 200 k-points, 4 steps): 14 s on 4 vCPUs (Intel Xeon 6975P-C).", "r²SCAN DFPT electron–phonon coupling with its ground state, Boltzmann resistivity and Eliashberg equations (8 atoms, 243 k-points, 9-point q-mesh, 4,608-point fine k- and q-mesh): 43 min on 60 vCPUs (AMD EPYC).", "Together these used 43 vCPU-hours."]}}